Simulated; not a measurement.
{"formula": "CdO", "space_group": "Fm-3m", "property": "Seebeck coefficient against doping and temperature", "of": {"carriers": "holes"}, "method": {"name": "Boltzmann equation at a constant relaxation time, on HSE06's bands with spin–orbit coupling, as our own script fitted them to its levels and r²SCAN's", "program": "The DFT code and BoltzTraP2 26.3.1", "known_error": "In our tests on five undoped semimetals at 300 K, it had the wrong sign in two, and missed the measured coefficients by 8 to 79 μV/K, while it gave another, Fe₂VAl, a false gap of about 1 eV. In our tests on 16 doped crystals with gaps under 1 eV in r²SCAN, it missed 66 measured coefficients by 20 μV/K in the median, and nine in ten by under 70."}, "notes": ["BoltzTraP2 interpolated the bands from 327 k-points that symmetry leaves distinct, and misses further points near the edges by about 1 meV.", "Each mass is that of one parabolic band with as many holes and the same conductivity or Seebeck coefficient. Those are of the holes alone, and count the undoped crystal's own among them.", "While one sign of carrier conducts, the coefficient depends on how the relaxation time changes with energy, and not on its length. The second set of values has scattering in proportion to the density of states, which in doped crystals missed measurements by more, nearly always falling short, and sometimes had the wrong sign.", "Doping only moves the Fermi level in the static crystal's bands, which is crude at 10²¹ per cm³. Phonon drag and polarons are left out, and whether the crystal can be so doped or so heated isn't calculated.", "The remaining notes are on the crystal's structure and ground state.", "The gap of an oxide of Zn, Cd, In or tetravalent Sn in r²SCAN is often half the real one."], "caution": "Some of these results are doubtful; see the notes after them.", "structure": {"cell": {"a": 4.706}, "sites": [["Cd", "4a", 0, 0, 0], ["O", "4b", 0.5, 0.5, 0.5]], "relaxed_in": "r²SCAN", "starting_structure": "a measured one from the Crystallography Open Database"}, "values": {"net_doping_per_cm3": [1e+18, 1e+19, 1e+20, 1e+21], "seebeck_coefficient_microvolt_per_K": {"300 K": [758, 560, 364, 180], "600 K": [839, 643, 445, 250], "900 K": [224, 665, 484, 286]}, "seebeck_coefficient_with_scattering_by_density_of_states_microvolt_per_K": {"300 K": [677, 479, 288, 133], "600 K": [354, 598, 407, 222], "900 K": [-484, -343, 424, 270]}, "conductivity_over_relaxation_time_1e18_per_ohm_m_s": {"300 K": [0.032, 0.32, 3.2, 32], "600 K": [0.032, 0.32, 3.2, 32], "900 K": [0.069, 0.32, 3.1, 31]}, "undoped_seebeck_coefficient_microvolt_per_K": {"600 K": -394, "900 K": -227}, "undoped_seebeck_coefficient_with_scattering_by_density_of_states_microvolt_per_K": {"600 K": -661, "900 K": -414}, "undoped_conductivity_over_relaxation_time_1e18_per_ohm_m_s": {"600 K": 0.0029, "900 K": 0.091}, "undoped_carriers_of_each_sign_per_cm3": {"600 K": 1.5e+16, "900 K": 5e+17}, "fermi_level_below_the_valence_band_top_eV": {"300 K": [-0.15, -0.09, -0.03, 0.05], "600 K": [-0.37, -0.25, -0.13, 0.0], "900 K": [-0.59, -0.42, -0.24, -0.05]}, "conductivity_mass_in_electron_masses": {"300 K": [0.88, 0.88, 0.88, 0.88], "600 K": [0.89, 0.89, 0.89, 0.89], "900 K": [0.91, 0.91, 0.91, 0.91]}, "seebeck_mass_in_electron_masses": {"300 K": [7.8, 7.8, 7.8, 8.1], "600 K": [7.4, 7.4, 7.4, 7.3], "900 K": [6.7, 6.7, 6.7, 6.5]}, "highest_power_factor_over_relaxation_time_1e10_W_per_m_K2_s": {"300 K": 100, "600 K": 200, "900 K": 250}, "doping_at_that_power_factor_per_cm3": {"300 K": 1e+21, "600 K": 1e+21, "900 K": 1e+21}, "seebeck_coefficient_at_that_power_factor_microvolt_per_K": {"300 K": 180, "600 K": 250, "900 K": 286}, "gap_of_these_bands_eV": 0.88}, "ground_state": {"method": "r²SCAN", "program": "dft", "energy_above_hull_meV_per_atom": 0, "magnetic_order": "none"}, "notes_on_the_results": {"notes": ["The bands are r²SCAN's, corrected by a fit to HSE06's own levels at 68 k-points. Near the edges the fit misses a point that is left out of it by about 2 meV, on average.", "The bands have a gap of 0.88 eV, against a gap of 0.08 eV in r²SCAN with spin–orbit coupling.", "Within 0.3 eV of their top, the valence bands have maxima at L (4 valleys) and at L (4 valleys, 0.02 eV lower). Valleys with a barrier of under 15 meV between them count as one.", "The undoped crystal's own electrons and holes change the coefficient by 10 μV/K or more up to 10¹⁹ per cm³ at 900 K, and the second set's often at heavier doping and lower temperature too. Those values hang on the gap, and on giving electrons and holes the same relaxation time.", "The undoped values hang on the gap, and the coefficient above all on the assumption that electrons and holes have the same relaxation time. At 600 K they hold only for a perfect crystal, since a real one's defects can outnumber so few carriers. At 600 K the coefficient can be tens of μV/K off, since the sums count no state over 18 kT from the Fermi level. At 300 K the gap is too wide for the sums to give them.", "The highest power factor is sought among the dopings of 10¹⁷ to 10²¹ per cm³ that give the coefficient the carriers' own sign, and leave the Fermi level within 0.5 eV of the gap. At 300, 600 and 900 K it is still rising at one of those limits.", "The remaining notes are on the crystal's structure and ground state.", "Learned potentials relaxed some other structures of this formula and put them higher, and DFT didn't calculate them, so one may still be lower."]}, "run_times": {"this_property": ["r²SCAN+SOC single point with band energies, 7 runs (2 atoms, 2,000 k-points): from 5 s (bands at 35 k-points) to 13 s (bands at 130 k-points) on 4 vCPUs, summing to 65 s.", "Gaussian-process model of a hybrid's correction to the bands, 3 runs: 2 s each on 4 vCPUs (Intel Xeon), summing to 6 s.", "HSE06+SOC single point with band energies, 2 runs (2 atoms, 7×7×7 k-mesh, light settings): 46 s (bands at 20 k-points) and 75 s (bands at 28 k-points) on 16 vCPUs (AMD EPYC).", "BoltzTraP2, band interpolation and Boltzmann transport (2 atoms, 3 bands, 327 irreducible k-points): 37 s on 4 vCPUs (Intel Xeon).", "BoltzTraP2, band interpolation and search for valleys (2 atoms, 3 bands, 327 irreducible k-points): 44 s on 4 vCPUs (Intel Xeon).", "Together these used 42 vCPU-minutes."]}}